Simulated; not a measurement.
{"title": "Diffusion of In through ZrB₂, by Zr vacancies", "series": ["Guests in ZrB₂, on the Zr site", "In in conducting borides, oxides and phosphides, on a metal's site"], "method": "Plane-wave PAW DFT in our DFT code, in a neutral periodic cell of the ideal crystal, of fixed size, at 0 K, with no zero-point energy or spin–orbit coupling. The learned potential PET-OMat-S 1.0 proposed starting structures, and gives none of the values. r²SCAN relaxed them with quicker settings: a 2×2×2 k-mesh, a smearing of 0.2 eV, coarser grids, larger cores for a host's late metals, and plane waves that fade out around 390 eV. r²SCAN's energies are single points at those structures, on a 5×5×5 mesh (interpolated from a coarser one) with that cutoff at 390 eV and a search for lower electronic and magnetic states, and are extrapolated from a smearing of 0.1 eV to none. PBEsol, RPBE and optB86b-vdW gave single points on the coarse mesh, with spin only where r²SCAN has moments and with those structures stretched to each one's own lattice, and take r²SCAN's correction for the mesh.", "search": "The potential found 14 forms and tried 96 paths between them. r²SCAN then made 25 relaxations, screened the saddles that could matter by single points, and made 13 climbing-image elastic bands, from bent starts. No saddle's vibrations were calculated. The search allows one vacancy, within 5.8 Å of the guest, and at most one host atom on a wrong site, so it leaves out clusters of vacancies. This is diffusion through the perfect lattice, while in a real film grain boundaries are often much faster.", "definitions": "The migration barrier is the highest saddle of the lowest path found on which the guest can travel without end, over the defect's lowest form. The pair has to travel as a whole, so the vacancy must also get round the guest, or leave it and come back. A binding energy is positive where the two attract. The activation energies are the highest saddle over the lone guest on its site, with and without the cost of making the vacancy, and hold at low temperature while few guests are paired. But where a vacancy costs less than the binding energy, most guests on these sites are paired in equilibrium, so the one with equilibrium vacancies counts from the pair, and equals the migration barrier. Clusters aren't allowed for. A guest that prefers another sort of site has to pay that difference too. A removed host atom goes to a reservoir at either of two limits. Each is where the host meets that pure element (hexagonal close-packed Zr; α-rhombohedral B) or, if that comes first, where the other element's vacancies cost nothing. Each method has its own limits, which are named as in r²SCAN. These are outer bounds, which ignore antisites, the host's other compounds and any that the guest would form. A relaxation volume is by how much the defect would swell the crystal at a fixed shape (which the bulk modulus also assumes), and directions are on the conventional cell's three axes.", "known_errors": "Against measurements, the main method's activation energies with equilibrium vacancies, taken at a pure element's chemical potential or midway between the two and not at these records' narrower limits, were 51% off on average (2.25 eV, and at worst 101% too high, for Mo in MoSi₂) for 10 cases in TiC, ZrC, NbC, NiAl, MoSi₂, TiSi₂, CoSi₂ and TiN, and 9 were too high. That misses our mark for the values. The other functionals erred alike. The cell's size and the search's limits explain a part. The rest, which wasn't tested, is probably that real samples are off stoichiometry, and diffuse by clusters of defects or along boundaries. So diffusion in a real film may be many decades faster. The barrier wasn't checked apart from the other terms. In tests, a final mesh 1.6 times as dense moved 9 barriers by 0.01 eV on average (0.4% of their size, and 0.03 eV at most), and 21 vacancies' formation energies by 0.03 eV on average (1.4% of their size, and 0.13 eV at most). Cells of twice the size moved 14 barriers by 0.09 eV on average (3.0% of their size, and 0.39 eV at most), and 12 vacancies' formation energies by 0.07 eV on average (2.3% of their size, and 0.29 eV at most). VASP in our DFT code's place moved 7 barriers by 0.01 eV on average (0.3% of their size, and 0.02 eV at most), and 4 vacancies' formation energies by 0.01 eV on average (0.3% of their size, and 0.02 eV at most). The search can miss a lower path or form. Of 53 routes that a test searched again, twice as hard and with other potentials, 4 ended with a saddle or a resting form over 0.1 eV lower, and 2 with one that much higher, by up to 23% of the barrier. Binding energies are less sure in proportion. The denser mesh moved 7 of them by 0.03 eV on average (9% of their size, and 0.06 eV at most), and the larger cells moved 10 by 0.04 eV (10%, and 0.14 eV at most).", "host": {"name": "ZrB₂", "structure": "AlB₂ type", "space_group": "P6/mmm (191)", "r²SCAN lattice constants, Å": [3.168, 3.168, 3.551], "r²SCAN bulk modulus, GPa": 243, "supercell": "192 sites, at least 12.67 Å from their images", "formation energy, eV per atom": {"r²SCAN": -1.07, "PBEsol": -1.08, "RPBE": -1.0, "optB86b-vdW": -1.05}, "r²SCAN mean Bader charges, e": {"Zr": 1.65, "B": -0.83}, "r²SCAN chemical potentials, in eV from the pure elements'": {"Zr-rich": {"Zr": 0.0, "B": -1.6}, "B-rich": {"Zr": -3.2, "B": 0.0}}}, "values": {"migration barrier, eV": {"r²SCAN": 5.19, "PBEsol": 5.36, "RPBE": 5.08, "optB86b-vdW": 5.18}, "vacancy's formation energy, eV": {"against pure Zr": {"r²SCAN": 5.22, "PBEsol": 5.71, "RPBE": 5.01, "optB86b-vdW": 5.39}, "Zr-rich": {"r²SCAN": 5.22, "PBEsol": 5.71, "RPBE": 5.01, "optB86b-vdW": 5.39}, "B-rich": {"r²SCAN": 2.02, "PBEsol": 2.47, "RPBE": 2.02, "optB86b-vdW": 2.24}}, "activation energy with equilibrium vacancies, eV": {"Zr-rich": {"r²SCAN": 10.28, "PBEsol": 10.92, "RPBE": 9.94, "optB86b-vdW": 10.42}, "B-rich": {"r²SCAN": 7.08, "PBEsol": 7.68, "RPBE": 6.95, "optB86b-vdW": 7.26}}, "binding energy of the lowest pair, eV": {"r²SCAN": 0.13, "PBEsol": 0.14, "RPBE": 0.15, "optB86b-vdW": 0.15}, "activation energy at a fixed concentration of vacancies, eV": {"r²SCAN": 5.06, "PBEsol": 5.21, "RPBE": 4.93, "optB86b-vdW": 5.03}, "r²SCAN binding energy of a pair 5.49 Å apart, partly with the quicker settings, eV": -0.14, "the path's highest hop that moves the guest": {"in which": "the guest moves 2.7 Å", "its top over the lowest pair, eV": {"r²SCAN": 0.81, "PBEsol": 0.92, "RPBE": 0.85, "optB86b-vdW": 0.84}}, "directions": "That barrier is for travel within the (0 0 1) plane or any equivalent. A vacancy that goes further than 5.8 Å from the guest wasn't tried, and might open more directions at that barrier.", "migration barrier in all three dimensions (an upper bound), eV": {"r²SCAN": 8.51, "PBEsol": 8.71, "RPBE": 8.13, "optB86b-vdW": 8.5}, "agreement": "r²SCAN, PBEsol, RPBE and optB86b-vdW put the migration barrier from 5.08 to 5.36 eV, a spread of 5% of r²SCAN's value."}, "rates": {"about": "Each is log₁₀ of a rate in s⁻¹, as ν exp(−E/kT) with that functional's energy. ν is 5.4 THz, the frequency in a sine-shaped well of the limiting hop's r²SCAN height, length and mass. That leaves out the entropy and the number of equivalent hops, which can add two or more decades, and an error of 0.1 eV is 0.75 decades at 400 °C.", "one pair's passages over the highest saddle": {"100 °C": {"r²SCAN": -57.3, "PBEsol": -59.6, "RPBE": -55.9, "optB86b-vdW": -57.2}, "400 °C": {"r²SCAN": -26.1, "PBEsol": -27.4, "RPBE": -25.3, "optB86b-vdW": -26.1}, "800 °C": {"r²SCAN": -11.6, "PBEsol": -12.4, "RPBE": -11.1, "optB86b-vdW": -11.6}}}, "the lowest form, in r²SCAN": {"form": "The guest is on a site of Zr, 0.23 Å from its centre. Empty site: Zr (2.9 Å from the guest).", "guest's nearest atoms' distances, Å": {"B": [2.47, 2.47, 2.47, 2.47, 2.59, 2.59, 2.59, 2.59, 2.71, 2.72, 2.72, 2.72], "Zr": [3.03, 3.03]}, "guest's Bader charge, e": 1.09, "guest's Bader volume, Å³": 13.6, "guest's moment, μB": 0.0, "relaxation volume, Å³": -1.8, "atoms around the guest (x y z from it, Å)": "B 1.48 -0.74 -1.83; B -0.10 -1.65 -1.84; B 1.48 -0.74 1.84; B -0.10 -1.65 1.84; B 1.47 1.11 -1.82; B -1.69 -0.72 -1.82; B -1.69 -0.72 1.82; B 1.47 1.11 1.82; B -0.12 2.02 -1.80; B -1.70 1.11 -1.81; B -0.12 2.02 1.81; B -1.70 1.11 1.81; Zr 3.03 0.17 0.00; Zr -1.66 -2.54 0.00; Zr 1.45 2.92 0.00; Zr -3.25 0.20 0.00; Zr -1.68 2.91 0.00"}, "the highest saddle, in r²SCAN": {"on a hop in which": "an atom of Zr moves 3.09 Å", "that atom's nearest atoms' distances, Å": {"B": [2.21, 2.21, 2.35, 2.36, 2.77, 2.77, 2.77, 2.77], "In": [2.71]}, "guest's nearest atoms' distances, Å": {"B": [2.42, 2.42, 2.5, 2.5, 2.51, 2.51, 2.71, 2.71, 2.72, 2.72, 3.05, 3.05], "Zr": [2.71, 2.91, 2.92, 3.08, 3.09]}, "guest's Bader charge, e": 0.72, "guest's Bader volume, Å³": 13.8, "guest's moment, μB": 0.0, "relaxation volume, Å³": 4.4, "atoms around the guest (x y z from it, Å)": "B 0.00 1.54 -1.86; B 0.00 1.54 1.86; B 1.57 0.59 -1.85; B 1.57 0.59 1.85; B -1.58 0.59 -1.85; B -1.58 0.59 1.85; B 1.53 -1.30 -1.83; Zr -0.01 -2.71 0.00; B 1.53 -1.30 1.83; B -1.53 -1.30 -1.83; B -1.53 -1.30 1.83; Zr 1.59 2.44 0.00; Zr -1.60 2.44 0.00; B 0.00 -2.17 -2.14; B 0.00 -2.17 2.14; Zr 3.06 -0.38 0.00; Zr -3.06 -0.39 0.00"}, "path": {"about": "Energies here are r²SCAN's with the quicker settings, over form A, which is the lowest with the final ones. These hops can be repeated without end, and each round advances the guest by 1.58 Å along [1 1 0] on average.", "forms": {"A": {"energy, eV": 0.0, "form": "The guest is on a site of Zr, 0.23 Å from its centre. Empty site: Zr (2.9 Å from the guest)."}}, "hops": [{"from": "A", "to": "A", "in which": "an atom of Zr moves 3.09 Å", "top, eV": 5.21}, {"from": "A", "to": "A", "in which": "the guest moves 2.7 Å", "top, eV": 0.81}]}, "run_times": ["r²SCAN relaxation of the perfect supercell, in our DFT code (192 atoms): 78 s on 16 vCPUs (AMD EPYC).", "r²SCAN single points at the full cutoff, on the fine mesh with a search for lower electronic states, and on the coarse mesh, in our DFT code, 2 runs (191 to 192 atoms): 706 to 953 s each on 16 vCPUs (AMD EPYC, Intel Xeon).", "single points in PBEsol, RPBE, optB86b-vdW, in our DFT code, 2 runs (191 to 192 atoms): 275 to 293 s each on 8 vCPUs (AMD EPYC, Intel Xeon).", "relaxations of a reference crystal or molecule in each functional, in our DFT code, 8 runs (2 to 36 atoms): 6 to 49 s each on 8 vCPUs (AMD EPYC).", "a search for forms and paths with the learned potential PET-OMat-S 1.0, which only proposes structures (191 atoms): 2,156 s on 8 vCPUs (AMD EPYC).", "a stretch of the search for the lowest path, which is many r²SCAN relaxations and elastic bands, in our DFT code (191 atoms): 418 s on one H100.", "r²SCAN single points at the full cutoff, on the fine mesh with a search for lower electronic states, and on the coarse mesh, in our DFT code, 6 runs (191 to 192 atoms): 29 to 36 s each on one H100.", "single points in PBEsol, RPBE, optB86b-vdW, in our DFT code, 2 runs (191 to 192 atoms): 14 to 48 s each on one H100.", "a search for single sites' forms with the learned potential PET-OMat-S 1.0, which only proposes structures, 2 runs (191 to 192 atoms): 101 to 496 s each on 4 vCPUs (Intel Xeon).", "r²SCAN relaxations of one site, in our DFT code, 2 runs (191 to 192 atoms): 77 to 103 s each on 8 vCPUs (AMD EPYC, AMD EPYC 9755)."]}